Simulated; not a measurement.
{"formula": "C4H3BrO4", "space_group": "P-1", "property": "refractive index and optical absorption", "method": {"name": "r²SCAN+rVV10 by independent particles, moved to HSE06's gap, without excitons, local fields, phonons or spin–orbit coupling", "program": "dft", "known_error": "In our tests on three crystals of molecules or rare-gas atoms the refractive index was 6 to 9% too high, partly because their relaxed cells are denser than the measured ones."}, "notes": ["Local fields, which are strong in a molecule or a molecular ion, would lower the index most along its bonds, and can halve the birefringence, though they hardly changed a carbonate's.", "The onsets rest on HSE06's gap, which is too narrow in such crystals, and leave out excitons, which lower a real edge and so take back much of that error, or reverse it. In our two tests, that gap lay 0.3 and 0.4 eV above the measured edge of absorption.", "Coordinates of k are in the reciprocal axes of the conventional cell.", "The remaining notes are on the crystal's structure and ground state.", "In a crystal of molecules, the gap in r²SCAN+rVV10 was typically 35 to 45% narrower than by G₀W₀ in our tests."], "structure": {"cell": {"a": 7.686, "b": 8.119, "c": 10.082, "alpha": 69.68, "beta": 69.28, "gamma": 77.23}, "sites": [["C", "2i", 0.0066, 0.1631, 0.1383], ["C", "2i", 0.1154, 0.808, 0.9572], ["C", "2i", 0.1527, 0.2557, 0.0897], ["C", "2i", 0.2808, 0.2474, 0.1708], ["C", "2i", 0.3524, 0.7423, 0.2433], ["C", "2i", 0.3488, 0.675, 0.5074], ["C", "2i", 0.42, 0.7472, 0.3607], ["C", "2i", 0.4337, 0.6989, 0.6119], ["H", "2i", 0.1663, 0.654, 0.1359], ["H", "2i", 0.1776, 0.3509, 0.9802], ["H", "2i", 0.3491, 0.8777, 0.0454], ["H", "2i", 0.3776, 0.1811, 0.3856], ["H", "2i", 0.4879, 0.3592, 0.1515], ["H", "2i", 0.4644, 0.175, 0.6769], ["O", "2i", 0.0896, 0.6639, 0.0685], ["O", "2i", 0.2261, 0.9115, 0.9314], ["O", "2i", 0.2677, 0.1541, 0.2988], ["O", "2i", 0.2563, 0.6316, 0.2561], ["O", "2i", 0.41, 0.3559, 0.0912], ["O", "2i", 0.3848, 0.6249, 0.7461], ["O", "2i", 0.4086, 0.8717, 0.1213], ["O", "2i", 0.4363, 0.1953, 0.4569], ["Br", "2i", 0.0639, 0.0106, 0.6793], ["Br", "2i", 0.143, 0.5456, 0.598]], "relaxed_in": "r²SCAN+rVV10", "starting_structure": "a measured one from the Crystallography Open Database"}, "values": {"refractive_index_at_long_wavelengths": 1.76, "electronic_permittivity": 3.09, "refractive_index_at_589_nm": 1.81, "refractive_index_at_589_nm_by_polarisation": {"at 41° from b": 1.53, "at 26° from c": 1.85, "at 56° from b": 2.02}, "birefringence_at_long_wavelengths": 0.427, "birefringence_at_589_nm": 0.483, "abbe_number": 19, "onset_of_direct_absorption_at_1_per_μm_eV": 3.91, "onset_above_band_gap_eV": 0.06, "onset_of_direct_absorption_at_10_per_μm_eV": 4.0, "direct_absorption_at_589_nm_per_μm": 0, "efficiency_of_an_ideal_solar_cell_0.5_μm_thick_by_direct_absorption_percent": 0.1}, "ground_state": {"method": "r²SCAN+rVV10", "program": "dft", "energy_above_hull_meV_per_atom": 200, "magnetic_order": "none"}, "notes_on_the_results": {"notes": ["Every transition is moved up by 0.86 eV, which makes the least direct gap 3.87 eV, as in HSE06. The band gap in HSE06 is 3.85 eV, and without phonons nothing is absorbed between the two.", "The transition across r²SCAN+rVV10's least direct gap, at the zone-boundary point k = (0, 0.5, 0), is forbidden or nearly so: its Kane energy 2|p|²/m is under 0.01 eV. The first transition at that point whose mean Kane energy is 1 eV or more lies 1.89 eV higher.", "Some polarisation reaches 1 per μm at 3.90 eV, and at 4.00 eV all of them do, a spread of 0.10 eV. The first polarisation lies at 45° from a and the last at 39° from b, 90° apart.", "Up to 11 eV, the mean ε₂, smoothed by 0.1 eV, has 5 peaks, of which the lowest in energy and the most prominent are 4.3 at 4.3 eV, 2.1 at 6.0 eV, 2.7 at 8.9 eV and 4.2 at 10.4 eV.", "The remaining notes are on the crystal's structure and ground state.", "Its volume ends 7% smaller than in the measured structure from which it began. The calculation leaves out thermal and zero-point expansion."]}, "run_times": {"this_property": ["HSE06 single point with band energies (48 atoms, 18 k-points, bands at 8 k-points): 45 s on 32 vCPUs (Intel Xeon).", "r²SCAN+rVV10 single point with independent-particle optics (48 atoms, 36 k-points, 226 bands, k·p interpolation between the k-points): 78 s on 16 vCPUs (Intel Xeon).", "r²SCAN+rVV10 single point with independent-particle optics (48 atoms, 36 k-points, 1 k-point for the optics, 70 empty bands): 57 s on 16 vCPUs (Intel Xeon).", "Together these used 60 vCPU-minutes."]}}